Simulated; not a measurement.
{"formula": "Mn6Sn2CN", "space_group": "P4/mmm", "property": "Mössbauer parameters", "of": {"nucleus": "119Sn"}, "method": {"name": "r²SCAN", "program": "dft", "known_error": "In our tests its isomer shifts missed 27 measured ones by 0.12 mm/s on average, and its splittings were typically a quarter off, and too large for tin(II)."}, "notes": ["The parameters are for atoms at rest. Velocities are for the γ ray of 23.87 keV. The splitting has the sign of eQVzz, for the excited level's tabulated quadrupole moment Q of −132 mb (Stone, IAEA, INDC(NDS)-0833, 2021).", "The hyperfine field rests on the calculated magnetic order, leaves out its orbital and dipolar parts, and isn't given as a value. At Sb in Pd₂MnSb it was 15% too large (Phys. Rev. C 13, OSTI 7362589).", "The isomer shift is against CaSnO₃ or SnO₂, from the density at the nucleus by a straight line that is fitted to the measured shifts of 27 sites. How well it ranks similar crystals hasn't been tested.", "Spin–orbit coupling is left out, which can move the gradients at and beside Sn. In our tests it moved some heavy elements' by next to nothing, and Bi's in Bi₂Se₃ by over half.", "The gradients are those of the magnetic state, whose order, uneven filling of the orbitals or slight distortion can give a site a gradient or an asymmetry that the structure's symmetry forbids.", "The remaining notes are on the crystal's structure and ground state.", "A non-collinear magnetic order, of which none was calculated, may be lower.", "r²SCAN can give a metal moments that are too large, or that the real one lacks, and can choose the wrong order.", "r²SCAN's large moments on Mn made several metals' volumes over 5% too large in our tests."], "caution": "The crystal's structure or ground state is in some doubt; see the notes after the results.", "values": {"sites": {"Sn": {"isomer_shift_mm_per_s": 1.78, "quadrupole_splitting_mm_per_s": -0.57, "Vzz_1e21_V_per_m2": 6.86, "asymmetry": 0.06, "Vzz_axis": "at right angles to c", "contact_hyperfine_field_T": null}}}, "structure": {"cell": {"a": 4.158, "c": 8.027}, "sites": [["Mn", "2e", 0, 0.5, 0.5], ["Mn", "2f", 0, 0.5, 0], ["Mn", "2g", 0, 0, 0.2496], ["Sn", "2h", 0.5, 0.5, 0.2469], ["C", "1a", 0, 0, 0], ["N", "1b", 0, 0, 0.5]], "relaxed_in": "r²SCAN", "starting_structure": "a calculated one, made by putting other elements into a structure from the Materials Project or the Crystallography Open Database and relaxing it with the learned potential PET-OMat"}, "ground_state": {"method": "r²SCAN", "program": "dft", "energy_above_hull_meV_per_atom": 0, "magnetic_order": "antiferromagnetic"}, "notes_on_the_results": {"notes": ["At Sn the calculation gives a contact hyperfine field of size 40.5 T.", "By Löwdin's projections, Sn's valence shell holds 1.57 s and 3.45 p electrons, of which the p orbital along the axis of Vzz holds 1.11 electrons, and the two across it 1.17 each on average. These counts move charge from anions to cations, so they compare only between sites with like neighbours, and to about 0.03 electron. In our tests an imbalance of under 0.2 electron followed the gradient poorly. In a few test crystals an s electron was worth about +3.6 mm/s of shift, and a p electron −0.4.", "The remaining notes are on the crystal's structure and ground state.", "In its magnetic order, a distortion shifts atoms by up to 0.09 Å, which is averaged out in the structure that is given."]}, "run_times": {"this_property": ["r²SCAN single point with electric field gradients, 2 runs (10 atoms, spin-polarised): 96 s (1,352 k-points) and 2.5 min (2,744 k-points) on 16 vCPUs (AMD EPYC).", "r²SCAN single point (10 atoms, 600 k-points, spin-polarised): 55 s on 16 vCPUs (AMD EPYC).", "Together these used 80 vCPU-minutes."]}}